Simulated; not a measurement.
{"formula": "Tb4Ir7Ge6", "space_group": "Im-3m", "property": "orbital make-up of the electronic states", "method": {"name": "r²SCAN, with Löwdin's projections of the states", "program": "our DFT code", "known_error": "In our tests on 61 crystals, our DFT code and VASP agreed within 0.05 eV on a centre and 1 point on a share nine times in ten, but another choice of orbitals often changes a share by 10 to 60% of itself, and typically moves a centre by 0.1 eV, or by 0.3 for an early metal's d and 0.7 for a metal's p."}, "notes": ["Our DFT code projects the states on free atoms' orbitals, made orthogonal by Löwdin's method, and our own script averages over energy, so counts and shares are approximate.", "A shell's centre is the mean energy of the middle 80% of its filled states, over all its element's atoms, and its marks are the means around their 10% and 90% points. Its count includes its share of the bonds, so a formally empty shell has one too.", "Energies are from the Fermi level, and states are counted down to −12 eV, or −17 for Tb 5d, Ge 4s and Ge 4p. A shell may have gaps between its marks, so its centre is a mean and needn't be a level. Weight in a distant band can pull a mark far out, and the centre too.", "Densities of states are of both spins, and are converged to about 5%, except beside narrow peaks and in dips. Those at the Fermi level are averaged over about 0.1 eV, so beside a steep edge they take in its tail.", "The rest of the states lies in shells that aren't named, such as most elements' outer s, or in no orbital, as between the atoms. Most metals' empty p shells aren't projected on, so their neighbours' counts and shares take in part of that weight.", "The d shell of Tb is wide enough to take in part of the neighbours' states, so its weight in the filled states and at the Fermi level can be too high.", "These states are calculated without spin–orbit coupling, which would split Ir 5d.", "The remaining notes are on the crystal's structure and ground state.", "Tb is calculated as trivalent, with its 4f electrons held in the core, so their moment and levels are left out. Its PAW file is pslibrary's, regenerated with an added f projector that was set by agreement with VASP.", "The ground state's values with spin–orbit coupling are our DFT code's without it, plus the changes that VASP finds in r²SCAN, since our DFT code can't add it with our PAW files that hold 4f electrons in the core."], "structure": {"cell": {"a": 8.369}, "sites": [["Tb", "8c", 0.25, 0.25, 0.25], ["Ir", "2a", 0, 0, 0], ["Ir", "12d", 0.25, 0, 0.5], ["Ge", "12e", 0.3203, 0, 0]], "relaxed_in": "r²SCAN", "starting_structure": "a calculated one from the Materials Project"}, "values": {"filled_shells": {"Tb 5d": {"electrons_per_atom": 2.2, "centre_eV": -3.51, "lower_mark_eV": -8.0, "upper_mark_eV": -0.9}, "Ir 5d": {"electrons_per_atom": 8.0, "centre_eV": -2.97, "lower_mark_eV": -5.2, "upper_mark_eV": -1.1}, "Ge 4s": {"electrons_per_atom": 1.3, "centre_eV": -9.41, "lower_mark_eV": -11.1, "upper_mark_eV": -4.7}, "Ge 4p": {"electrons_per_atom": 2.9, "centre_eV": -3.72, "lower_mark_eV": -6.4, "upper_mark_eV": -1.0}}, "states_at_the_fermi_level_per_eV_per_atom": 0.3, "mean_states_per_eV_per_atom_in_ranges_from_the_fermi_level": {"−1.5 to 0 eV": 0.59, "−0.3 to 0 eV": 0.35, "0 to 0.3 eV": 0.31, "0 to 1.5 eV": 0.27}, "shares_at_the_fermi_level_percent": {"Ir 5d": 47, "Tb 5d": 28, "Ge 4p": 15, "Ge 4s": 1, "the rest": 9}, "states_at_the_fermi_level_per_eV_per_atom_of_its_element": {"Tb 5d": 0.36, "Ir 5d": 0.35, "Ge 4s": 0.009, "Ge 4p": 0.12}}, "ground_state": {"method": "r²SCAN", "program": "our DFT code", "energy_above_hull_meV_per_atom": 0, "magnetic_order_without_4f_moments": "none"}, "notes_on_the_results": {"notes": ["Within 1.5 eV of the Fermi level the density of states, per eV and atom and averaged over about 0.1 eV, is highest (1.23) at −1.35 eV. Within 1.5 eV of the Fermi level it is lowest (0.12) at +0.65 eV."]}, "run_times": {"this_property": ["Our DFT code, r²SCAN single point with density of states (17 atoms, 6×6×6 k-mesh, 11×11×11 k-mesh for the density of states): 22 s on 16 vCPUs (AMD EPYC)."]}}